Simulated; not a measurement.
{"series": "CH2CNH*, on the clean faces of conductors", "what_changes": "the face", "about": "These values are gathered from the members' own records, and the series may have further members that aren't given here. A pair of members is compared in the methods that have both. The methods disagree on it if two put it in opposite orders, each by more than any stated margin, and it's otherwise too close to tell if one is within that margin. Signs are counted likewise. A percentage is null where the mean size is within the margin. Agreement between methods doesn't show that they're right.", "quantities": [{"quantity": "the energy of CH2CNH(g) → CH2CNH*, in eV", "methods_and_checks": ["Plane-wave PAW DFT. rev-vdW-DF2 made the structures and vibrations, from starts that learned potentials proposed, and r²SCAN+rVV10, optB88-vdW and RPBE are single points on those structures. optB88-vdW is close kin to rev-vdW-DF2, so their agreement shows little, and RPBE has no dispersion, so it binds large fragments too weakly. A star marks what is adsorbed. Each fragment is alone in its cell on a clean face, where a film that grows is crowded and rough. Energies are electronic, with no zero-point energy unless they say so. Against 9 binding energies of H, O and small molecules on Ru, Rh and Ir, derived from measurements, the mean absolute error was 0.33 eV (29% of the mean size) in rev-vdW-DF2, 0.49 (43%) in r²SCAN+rVV10, 0.33 (29%) in optB88-vdW and 0.29 (25%) in RPBE. In rev-vdW-DF2, all of them were too strong. RPBE's error is mostly that of NH₃ and two alkanes, which it binds too weakly or not at all. In rev-vdW-DF2, 7 differences between them of over 0.2 eV (0.61 on average) were 25% off, and 100% had the right sign. So rev-vdW-DF2 missed our pass mark (0.2 eV and 25%, with differences under 50% off and 85% right in sign). Trends between faces are barely tested. No measured case had a halogen, a precursor or a large ligand, or was on Mo or a compound."], "members": [{"member": "CoSi₂(110)", "rev-vdW-DF2": -2.42, "r²SCAN+rVV10": -2.68, "optB88-vdW": -2.43, "RPBE": -1.52}, {"member": "CoSi₂(111)", "rev-vdW-DF2": -2.21, "r²SCAN+rVV10": -2.58, "optB88-vdW": -2.11, "RPBE": -1.35}, {"member": "Cu(111)", "rev-vdW-DF2": -0.78, "r²SCAN+rVV10": -1.19, "optB88-vdW": -0.73, "RPBE": 0.24}, {"member": "HfN(100)", "rev-vdW-DF2": -2.53, "r²SCAN+rVV10": -3.03, "optB88-vdW": -2.71, "RPBE": -1.78}, {"member": "IrSi(011)", "rev-vdW-DF2": -2.52, "r²SCAN+rVV10": -2.95, "optB88-vdW": -2.36, "RPBE": -1.64}, {"member": "NiAl(100)", "rev-vdW-DF2": -3.41, "r²SCAN+rVV10": -3.68, "optB88-vdW": -3.46, "RPBE": -2.59}, {"member": "NiSi(010)", "rev-vdW-DF2": -2.85, "r²SCAN+rVV10": -3.26, "optB88-vdW": -2.8, "RPBE": -1.92}, {"member": "NiSi(111)", "rev-vdW-DF2": -2.66, "r²SCAN+rVV10": -2.99, "optB88-vdW": -2.61, "RPBE": -1.75}, {"member": "NiSi₂(111)", "rev-vdW-DF2": -2.02, "r²SCAN+rVV10": -2.26, "optB88-vdW": -1.98, "RPBE": -1.14}, {"member": "Pt(111)", "rev-vdW-DF2": -2.02, "r²SCAN+rVV10": -2.44, "optB88-vdW": -1.9, "RPBE": -0.91}, {"member": "Rh(111)", "rev-vdW-DF2": -2.39, "r²SCAN+rVV10": -2.7, "optB88-vdW": -2.27, "RPBE": -1.25}, {"member": "RuAl(100)", "rev-vdW-DF2": -2.45, "r²SCAN+rVV10": -2.43, "optB88-vdW": -2.53, "RPBE": -1.77}, {"member": "RuAl(110)", "rev-vdW-DF2": -2.61, "r²SCAN+rVV10": -2.86, "optB88-vdW": -2.49, "RPBE": -1.58}, {"member": "TaSi₂(10-12)", "rev-vdW-DF2": -2.49, "r²SCAN+rVV10": -2.65, "optB88-vdW": -2.41, "RPBE": -1.44}, {"member": "δ-Ni₂Si(100)", "rev-vdW-DF2": -2.05, "r²SCAN+rVV10": -2.29, "optB88-vdW": -1.96, "RPBE": -1.22}, {"member": "η₂-CuAl(001)", "rev-vdW-DF2": -2.81, "r²SCAN+rVV10": -2.91, "optB88-vdW": -2.93, "RPBE": -2.01}], "agreement": {"margin": 0.05, "all methods but RPBE": {"on_each_member's_sign": {"agree": 16, "disagree": 0}, "on_each_pair's_order": {"agree": 93, "disagree": 14, "too_close_to_tell": 13}}, "all methods": {"on_each_member's_sign": {"agree": 15, "disagree": 1}, "on_each_pair's_order": {"agree": 89, "disagree": 17, "too_close_to_tell": 14}}, "r²SCAN+rVV10 against rev-vdW-DF2": {"on_each_member's_sign": {"agree": 16, "disagree": 0}, "on_each_pair's_order": {"agree": 96, "disagree": 6, "too_close_to_tell": 18}, "mean_difference": -0.292, "mean_absolute_difference_as_percent_of_the_mean_size": 12.3, "mean_absolute_difference_in_changes_between_members_as_percent_of_their_mean_size": 27.1}, "optB88-vdW against rev-vdW-DF2": {"on_each_member's_sign": {"agree": 16, "disagree": 0}, "on_each_pair's_order": {"agree": 103, "disagree": 4, "too_close_to_tell": 13}, "mean_difference": 0.0338, "mean_absolute_difference_as_percent_of_the_mean_size": 3.7, "mean_absolute_difference_in_changes_between_members_as_percent_of_their_mean_size": 19.1}, "RPBE against rev-vdW-DF2": {"on_each_member's_sign": {"agree": 15, "disagree": 1}, "on_each_pair's_order": {"agree": 99, "disagree": 6, "too_close_to_tell": 15}, "mean_difference": 0.912, "mean_absolute_difference_as_percent_of_the_mean_size": 38.2, "mean_absolute_difference_in_changes_between_members_as_percent_of_their_mean_size": 26.4}}}]}